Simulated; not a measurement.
{"series": "The residual resistivity of amorphous Ru–Mo–N with about 25 at.% N", "what_changes": "the share of Mo, in place of Ru", "about": "These values are gathered from the members' own records, and the series may have further members that aren't given here. A pair of members is compared in the methods that have both. The methods disagree on it if two put it in opposite orders, each by more than any stated margin, and it's otherwise too close to tell if one is within that margin. Signs are counted likewise. A percentage is null where the mean size is within the margin. Agreement between methods doesn't show that they're right.", "quantities": [{"quantity": "the residual resistivity, in µΩ·cm", "methods_and_checks": ["The Kubo–Greenwood formula on plane-wave DFT in VASP, with our own extrapolation from an added scattering rate η to none, in three glasses of about 140 atoms that a learned potential quenched, with their atoms at rest after relaxations by a learned potential and then PBEsol. The cells' scatter leaves a value unsure by several per cent or more, in all the methods alike, so close members' order is unsure. We haven't tested the size of the glass's cell, or the speed of its quench. This method missed its lab check on glasses. r²SCAN (or PBEsol, for one with moments) was off by a factor of 1.5 on average, where our limit for passing is 1.35, against the measured resistivities of 14 amorphous alloys of transition metals with Si, Al or N. It was too low for 12 of them, and sevenfold too low for the richest in Si. It also put two of Ti with Si in the wrong order, among three pairs that differ only in composition. All were of two elements, only one had N, and none had Cu, Ru, Rh, Ir, B, C, O or two transition metals."], "members": [{"member": "15.0 at.% Mo", "r²SCAN": 136.0, "PBEsol": 132.0, "LDA": 131.0}, {"member": "30.0 at.% Mo", "r²SCAN": 148.0, "PBEsol": 141.0, "LDA": 140.0}], "agreement": {"margin": 10.0, "all methods": {"on_each_member's_sign": {"agree": 2, "disagree": 0}, "on_each_pair's_order": {"agree": 0, "disagree": 0, "too_close_to_tell": 1}}, "PBEsol against r²SCAN": {"on_each_member's_sign": {"agree": 2, "disagree": 0}, "on_each_pair's_order": {"agree": 0, "disagree": 0, "too_close_to_tell": 1}, "mean_difference": -5.5, "mean_absolute_difference_as_percent_of_the_mean_size": 3.9, "mean_absolute_difference_in_changes_between_members_as_percent_of_their_mean_size": 25.0}, "LDA against r²SCAN": {"on_each_member's_sign": {"agree": 2, "disagree": 0}, "on_each_pair's_order": {"agree": 0, "disagree": 0, "too_close_to_tell": 1}, "mean_difference": -6.5, "mean_absolute_difference_as_percent_of_the_mean_size": 4.6, "mean_absolute_difference_in_changes_between_members_as_percent_of_their_mean_size": 25.0}}}]}